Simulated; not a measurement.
{"formula": "C7H7ClCoN2O4", "space_group": "C2/c", "property": "magnetic ground state among collinear orders", "method": {"name": "r²SCAN+rVV10", "program": "dft", "known_error": "On insulators without a U in our tests, it told rightly whether a magnet has a net moment or is an antiferromagnet in 124 of 135, missed measured ordered moments by 0.4 μB on average, and gave an order to 9 of 22 that really have none. Its competing phases and elements may have used one too. Put on one zero, their energies agreed within 0.13 meV per atom in nine of ten, but about one magnetic run in fifty ended in another state."}, "notes": ["The moments are spins alone, and a site's is that within a sphere whose radius is about 0.4 of its atom's shortest bond.", "A label such as O1 counts that element's sites, in the structure's order.", "Without a U, the gap in r²SCAN+rVV10 of a compound with moments on an open d shell can be several times too narrow."], "caution": "Some of these results are doubtful; see the notes after them.", "structure": {"cell": {"a": 7.548, "b": 16.246, "c": 7.995, "beta": 115.07}, "sites": [["Co", "4a", 0, 0, 0], ["C", "4e", 0, 0.3761, 0.25], ["C", "8f", 0.0098, 0.2468, 0.3387], ["C", "8f", 0.0475, 0.3576, 0.5707], ["C", "8f", 0.2256, 0.4146, 0.6538], ["O", "8f", 0.1779, 0.0741, 0.4377], ["O", "8f", 0.2444, 0.057, 0.1901], ["N", "8f", 0.0156, 0.328, 0.39], ["H", "4e", 0, 0.4424, 0.25], ["H", "8f", 0.0212, 0.1972, 0.4324], ["H", "8f", 0.0827, 0.3897, 0.9353], ["H", "8f", 0.073, 0.304, 0.6599], ["Cl", "4e", 0, 0.8983, 0.25]], "relaxed_in": "r²SCAN+rVV10", "starting_structure": "a measured one from the Crystallography Open Database"}, "values": {"magnetic_order": "ferromagnetic", "kind_of_order_is_decided_in_this_method": false, "net_moment_μB_per_formula_unit": 3.0, "magnetisation_T": 0.16, "site_moments_μB": {"Co": 2.56, "O1": 0.03, "Cl": 0.08}, "list_of_orders": [{"order": "spins opposed in none of the Co–Co pairs at 4.00 Å, all at 6.88 Å and half at 8.96 Å", "energy_meV_per_magnetic_atom": -0.1}, {"order": "spins opposed in none of the Co–Co pairs at 4.00 Å, none at 6.88 Å and all at 8.96 Å", "energy_meV_per_magnetic_atom": 0.0}, {"order": "parallel spins", "energy_meV_per_magnetic_atom": 0}, {"order": "spins opposed in half of the Co–Co pairs at 4.00 Å, half at 6.88 Å and none at 8.96 Å", "energy_meV_per_magnetic_atom": 0.3}, {"order": "spins opposed in all of the Co–Co pairs at 4.00 Å, all at 6.88 Å and none at 8.96 Å", "energy_meV_per_magnetic_atom": 0.5}]}, "ground_state": {"method": "r²SCAN+rVV10", "program": "dft", "energy_above_hull_meV_per_atom": 206}, "notes_on_the_results": {"notes": ["By their coarse meshes of k-points, the list's energies can be several meV off.", "The lowest orders that were compared lie within 1 meV per magnetic atom of each other, so in this method the crystal would order only below about 10 K, if at all, unless other pairs of spins couple more strongly.", "The magnetic order is undecided, since the lowest states are too close to rank with confidence. One of them has opposed spins and no net moment, and the values are for another.", "This is the lowest state found from nine collinear starts. The list's distances and energies, per Co, are from rougher runs with fewer k-points, on the structure relaxed from parallel spins. With the full k-points, and relaxed only where that promised a gain, the best other state lies within 0.1 meV per Co of it. In the rougher runs, an opposed order at +0.6 meV per Co has a gap in r²SCAN+rVV10 that is 0.19 eV wider than parallel spins'. The list leaves out further states, from +0.3 up."]}}